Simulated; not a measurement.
{"formula": "Mo5Al", "space_group": "C2/m", "property": "electric field gradients and quadrupole couplings", "method": {"name": "r²SCAN", "program": "dft", "known_error": "In our tests on 74 crystals, 83 quadrupole couplings of various elements lay typically 10% from the measured ones, and within 25% four times in five, though small ones can be far off."}, "notes": ["The gradients are for atoms at rest. Vzz is the tensor's principal value of largest size. A coupling is the size of eQVzz/h, for the isotope's tabulated quadrupole moment Q (Stone, IAEA, INDC(NDS)-0833, 2021). A site's number counts its element's sites in the structure's order."], "caution": "Some of these results are doubtful; see the notes after them.", "values": {"sites": {"Mo1": {"Vzz_1e21_V_per_m2": -1.22, "asymmetry": 0.12, "isotope": "95Mo", "quadrupole_coupling_size_MHz": 0.647, "highest_NQR_line_MHz": 0.193}, "Mo2": {"Vzz_1e21_V_per_m2": -2.82, "asymmetry": 0.04, "isotope": "95Mo", "quadrupole_coupling_size_MHz": 1.5, "highest_NQR_line_MHz": 0.449}, "Mo3": {"Vzz_1e21_V_per_m2": -2.18, "asymmetry": 0.46, "isotope": "95Mo", "quadrupole_coupling_size_MHz": 1.16, "highest_NQR_line_MHz": 0.335}, "Al": {"Vzz_1e21_V_per_m2": -0.62, "asymmetry": 0.66, "Vzz_axis": "at 43° to its shortest bond (to Mo)", "isotope": "27Al", "quadrupole_coupling_size_MHz": 2.2, "highest_NQR_line_MHz": 0.614}}}, "structure": {"cell": {"a": 9.868, "b": 3.148, "c": 6.313, "beta": 108.82}, "sites": [["Mo", "2a", 0, 0, 0], ["Mo", "4i", 0.3251, 0, 0.667], ["Mo", "4i", 0.3323, 0, 0.1612], ["Al", "2c", 0, 0, 0.5]], "relaxed_in": "r²SCAN", "starting_structure": "a calculated one from the Alexandria database"}, "ground_state": {"method": "r²SCAN", "program": "dft", "energy_above_hull_meV_per_atom": 89, "magnetic_order": "none"}, "notes_on_the_results": {"notes": ["By Löwdin's projections, Al's p orbital along the axis of Vzz holds 0.84 electrons, and the two across it 0.79 each on average. These counts move charge from anions to cations, so they compare only between sites with like neighbours, and to about 0.03 electron. In our tests an imbalance of under 0.2 electron followed the gradient poorly.", "At Mo1, Mo2 and Mo3, a coarser mesh of k-points may change the gradient by up to a quarter, or by 0.04 × 10²¹ V/m² where it is small."]}, "run_times": {"this_property": ["r²SCAN single point with electric field gradients, 2 runs (6 atoms): 12 s (2,100 k-points) and 24 s (4,500 k-points) on 16 vCPUs (AMD EPYC).", "r²SCAN single point (6 atoms, 972 k-points): 32 s on 4 vCPUs (Intel Xeon).", "Together these used 12 vCPU-minutes."]}}